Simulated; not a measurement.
{"formula": "Cs3HgCd2Br9", "space_group": "P-3m1", "property": "electric field gradients and quadrupole couplings", "method": {"name": "r²SCAN+rVV10", "program": "dft", "known_error": "These runs use's own PAW data, which differ from the ground state's."}, "notes": ["The gradients are for atoms at rest. Vzz is the tensor's principal value of largest size. A coupling is the size of eQVzz/h, for the isotope's tabulated quadrupole moment Q (Stone, IAEA, INDC(NDS)-0833, 2021). A site's number counts its element's sites in the structure's order.", "Spin–orbit coupling is left out, which can move the gradients at and beside Hg. In our tests it moved some heavy elements' by next to nothing, and Bi's in Bi₂Se₃ by over half.", "We haven't compared a gradient at Hg with measurement, so the known error doesn't cover it."], "caution": "The crystal's structure or ground state is in some doubt; see the notes after the results.", "values": {"sites": {"Cs1": {"Vzz_1e21_V_per_m2": -0.068, "asymmetry": 0.0, "isotope": "133Cs", "quadrupole_coupling_size_MHz": 0.0057, "highest_NQR_line_MHz": 0.0012}, "Cs2": {"Vzz_1e21_V_per_m2": 0.04, "asymmetry": 0.0, "isotope": "133Cs", "quadrupole_coupling_size_MHz": 0.0034, "highest_NQR_line_MHz": 0.0007}, "Hg": {"Vzz_1e21_V_per_m2": -0.36, "asymmetry": 0.0, "Vzz_axis": "along c", "isotope": "201Hg", "quadrupole_coupling_size_MHz": 3.35, "highest_NQR_line_MHz": 1.67}, "Cd": {"Vzz_1e21_V_per_m2": 0.08, "asymmetry": 0.0}, "Br1": {"Vzz_1e21_V_per_m2": 27.6, "asymmetry": 0.0, "isotope": "79Br", "quadrupole_coupling_size_MHz": 206, "highest_NQR_line_MHz": 103}, "Br2": {"Vzz_1e21_V_per_m2": 31.8, "asymmetry": 0.0, "isotope": "79Br", "quadrupole_coupling_size_MHz": 238, "highest_NQR_line_MHz": 119}}}, "structure": {"cell": {"a": 7.796, "c": 9.55}, "sites": [["Cs", "1a", 0, 0, 0], ["Cs", "2d", "1/3", "2/3", 0.3342], ["Hg", "1b", 0, 0, 0.5], ["Cd", "2d", "1/3", "2/3", 0.8354], ["Br", "3e", 0.5, 0, 0], ["Br", "6i", 0.1678, 0.8322, 0.6687]], "relaxed_in": "r²SCAN+rVV10", "starting_structure": "a calculated one from the Alexandria database"}, "ground_state": {"method": "r²SCAN+rVV10", "program": "dft", "energy_above_hull_meV_per_atom": 21, "magnetic_order": "none"}, "notes_on_the_results": {"notes": ["The remaining notes are on the crystal's structure and ground state.", "At its size, the gap in r²SCAN+rVV10 is typically 20 to 40% too narrow, by our tests, and can be under half the real one."]}, "run_times": {"this_property": ["r²SCAN+rVV10 single point with electric field gradients (15 atoms, 100 k-points): 18 s on 4 vCPUs (Intel Xeon)."]}}